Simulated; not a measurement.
{"formula": "Na2Mn(SO4)2·2H2O", "space_group": "P2_1/c", "property": "a calculation that gave no result", "of": {"calculation": "Bader's analysis"}, "method": {"name": "Bader's analysis, for the crystal as relaxed in r²SCAN+U (U = 1.7 eV on Mn)", "program": "dft"}, "notes": ["The remaining notes are on the crystal's structure and ground state.", "In our tests on oxides of divalent Mn or Ni, the gap in r²SCAN with a U was mostly too narrow, by up to 1.8 eV.", "r²SCAN+U can choose the wrong magnetic order, or give one to a crystal that really has none."], "structure": {"cell": {"a": 5.768, "b": 12.93, "c": 5.507, "beta": 106.35}, "sites": [["Na", "4e", 0.421, 0.119, 0.7438], ["Mn", "2a", 0, 0, 0], ["H", "4e", 0.0924, 0.2071, -0.0041], ["H", "4e", 0.3195, 0.1571, 0.1842], ["S", "4e", 0.2302, 0.6177, 0.074], ["O", "4e", 0.006, 0.1685, 0.4848], ["O", "4e", 0.1906, 0.1436, 0.0269], ["O", "4e", 0.2368, 0.5421, 0.8702], ["O", "4e", 0.2776, 0.5596, 0.318], ["O", "4e", 0.4277, 0.693, 0.0912]], "relaxed_in": "r²SCAN+U (U = 1.7 eV on Mn)", "starting_structure": "a measured one from the Crystallography Open Database"}, "ground_state": {"method": "r²SCAN+U", "program": "dft", "energy_above_hull_meV_per_atom": 0, "magnetic_order": "antiferromagnetic"}, "notes_on_the_results": {"notes": ["The DFT code has no result, since this run didn't finish."]}, "run_times": {"this_calculation": ["r²SCAN+U single point with Bader charges, stopped by an error, 2 runs (76 atoms, 56 k-points, spin-polarised): 6.0 to 8.2 min each on 16 vCPUs (AMD EPYC).", "r²SCAN+U single point with Bader charges, stopped by an error (76 atoms, 56 k-points, spin-polarised): 8.7 min on 32 vCPUs (AMD EPYC).", "Together these used 8.4 vCPU-hours."]}}